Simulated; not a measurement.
{"formula": "La3Ga2Si3", "space_group": "Cmcm", "property": "relaxed structure and formation energy", "method": {"name": "r²SCAN", "program": "dft", "known_error": "On alloys and other crystals with few anions or none in our tests, it missed measured formation enthalpies by 0.05 eV per atom and volumes by 1.5% on average. Its competing phases and elements may have used any of our builds. Put on one zero, their energies agreed within 0.13 meV per atom in nine of ten, but about one magnetic run in fifty ended in another state."}, "notes": ["A learned potential took the relaxation's first steps, and DFT finished it. No distortion of lower symmetry was looked for, except any that an order of spins or orbitals brings, so the crystal may be unstable against one.", "The hull is built from a list of measured and predicted phases of these elements, in the same method. Most of those were relaxed by a learned potential and then loosely by DFT, which in a few left the potential's cell as it was.", "The states at the Fermi level are averaged over about 0.1 eV.", "A label such as La1 counts that element's sites, in the structure's order.", "The formation energy is relative to double hcp La, α-Ga and diamond Si.", "Our list of phases has no other structure of this formula, so none was compared."], "caution": "Some of these results are doubtful; see the notes after them.", "values": {"formation_energy_eV_per_atom": -0.734, "energy_above_hull_meV_per_atom": 75, "cohesive_energy_eV_per_atom": 4.67, "band_gap_eV": 0.0, "states_at_fermi_level_per_eV_per_atom": 0.45, "unenhanced_sommerfeld_coefficient_mJ_per_K2_per_mol_of_atoms": 1.05, "density_g_per_cm3": 5.62, "volume_Å3_per_atom": 23.66, "magnetic_order": "ferromagnetic", "kind_of_order_is_decided_in_this_method": false, "net_moment_μB_per_formula_unit": 0.49, "dimensions_of_bonding": 3, "is_polar": false, "nearest_neighbours_Å": {"Si–Si": 2.32, "Ga–Si": 2.47, "La–Si": 3.05, "La–Ga": 3.14}, "neighbours": {"La1": "5 Si (2 at 3.05, 1 at 3.18 and 2 at 3.29 Å), 4 Ga at 3.14 Å and 4 La at 3.96 Å", "La2": "4 Ga (2 at 3.22, 1 at 3.31 and 1 at 3.34 Å), 7 Si at 3.28 to 3.40 Å and 2 La at 3.96 Å", "Ga": "3 Si (2 at 2.47 and 1 at 2.52 Å) and 6 La at 3.14 to 3.34 Å", "Si1": "2 Ga at 2.52 Å (110° apart) and 7 La (1 at 3.18, 2 at 3.29 and 4 at 3.40 Å)", "Si2": "1 Si at 2.32 Å, 2 Ga at 2.47 Å and 6 La at 3.05 to 3.30 Å"}, "lowest_mixture_of_other_formulas": [{"formula": "LaGaSi", "space_group": "I4_1md", "share_of_atoms": 0.75, "formation_energy_eV_per_atom": -0.81, "structure_is_from": "the Materials Project"}, {"formula": "LaSi", "space_group": "Cmcm", "share_of_atoms": 0.25, "formation_energy_eV_per_atom": -0.809, "structure_is_from": "the Materials Project"}], "energy_above_that_mixture_meV_per_atom": 75}, "structure": {"cell": {"a": 4.217, "b": 11.411, "c": 15.733}, "sites": [["La", "4c", 0, 0.044, 0.25], ["La", "8f", 0, 0.3485, 0.0912], ["Ga", "8f", 0, 0.3613, 0.6187], ["Si", "4c", 0, 0.7651, 0.25], ["Si", "8f", 0, 0.0653, 0.0567]], "relaxed_in": "r²SCAN", "before_relaxation": {"source": "a calculated one from the Alexandria database", "space_group": "Cmcm", "cell": {"a": 4.228, "b": 11.381, "c": 15.725}, "sites": [["La", "4c", 0, 0.0469, 0.25], ["La", "8f", 0, 0.3503, 0.0908], ["Ga", "8f", 0, 0.3586, 0.619], ["Si", "4c", 0, 0.7712, 0.25], ["Si", "8f", 0, 0.0674, 0.0559]]}}, "notes_on_the_results": {"notes": ["The magnetic order is undecided, since a rougher run with opposed spins, which are slight within the atomic spheres, ended near or below parallel spins and wasn't followed up. DFT often gives a metal weak moments that the real one lacks, so this one's may not be real."]}, "run_times": {"relaxation_and_ground_state": ["The learned potential PET-MAD, first guess at the structure, which DFT may not use (16 atoms): 12 s on 4 vCPUs (AMD EPYC).", "r²SCAN single point, 2 runs (16 atoms): 16 s (96 k-points, light settings) and 31 s (24 k-points, spin-polarised) on 4 vCPUs.", "r²SCAN single point, 10 runs: from 11 s (16 atoms, 96 k-points, spin-polarised, light settings) to 72 s (32 atoms, 48 k-points, spin-polarised, light settings) on 16 vCPUs, summing to 5.0 min.", "r²SCAN relaxation, 2 runs (16 atoms, 120 k-points): 16 s (5 steps) and 50 s (spin-polarised, 6 steps) on 16 vCPUs (AMD EPYC).", "r²SCAN single point with band energies (16 atoms, 288 k-points, bands at 130 k-points, spin-polarised): 2.4 min on 16 vCPUs (Intel Xeon).", "Together these used 2.3 vCPU-hours."]}}